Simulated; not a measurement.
{"formula": "GdScS3", "space_group": "Pnma", "property": "the gap and the moments in a hybrid functional", "method": {"name": "a hybrid functional, starting from the crystal as relaxed in r²SCAN", "program": "dft", "settings": {"hybrid": "r2SCANh"}, "run_in": "r²SCANh", "as_run": ["The DFT code calculated the crystal as relaxed in r²SCAN, with no atom moved and in its magnetic order, in r²SCANh, which has 10% exact exchange at every range, with the rest of exchange and correlation from r²SCAN."], "in_general": "Bands and any moments are made self-consistent in the hybrid from the ground state's magnetic order, with atoms held and without spin–orbit coupling. The less a crystal screens, the more exact exchange it needs. In our tests against 125 nonmagnetic solids' measured gaps, HSE06 was mostly nearer where PBE0 gave under 5 eV, which averaged 0.5 too wide. PBE0 was nearer above. Beyond 6.5 eV both fell short. The DFT code gives the levels and the moments, and our own scripts find the band edges among them."}, "notes": ["The DFT code calculated the crystal as relaxed in r²SCAN, with no atom moved and in its magnetic order, in r²SCANh, which has 10% exact exchange at every range, with the rest of exchange and correlation from r²SCAN."], "structure": {"cell": {"a": 7.055, "b": 9.525, "c": 6.418}, "sites": [["Gd", "4c", 0.0993, 0.25, 0.4611], ["Sc", "4a", 0, 0, 0], ["S", "4c", 0.4549, 0.25, 0.6396], ["S", "8d", 0.1855, 0.5681, 0.6769]], "relaxed_in": "r²SCAN", "starting_structure": "a measured one from the Crystallography Open Database"}, "values": {"band_gap_by_r²SCANh_in_eV": 2.79}, "notes_on_the_results": {"notes": ["Band gap (r²SCANh): 2.79 eV, indirect, from Γ to the zone-boundary point k = (0.5, 0, 0.5). The least direct gap is 2.84 eV, at Γ. r²SCAN's own gap is 2.09 eV, and direct. Here k is in the reciprocal axes of the conventional cell.", "Moments in r²SCANh: Gd 7.00 (6.97 before) μB, with a net moment of 0.00 μB per formula unit."]}, "run_times": {"this_calculation": ["r²SCANh single point with band energies (20 atoms, 24 k-points, bands at 5 k-points, spin-polarised): 85 s on 16 vCPUs (AMD EPYC)."]}}